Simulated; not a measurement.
{"formula": "Na5CuO2S", "space_group": "P4/mmm", "property": "Seebeck coefficient against doping and temperature", "of": {"carriers": "electrons"}, "method": {"name": "Boltzmann equation at a constant relaxation time, on HSE06's bands with spin–orbit coupling, as our own script fitted them to its levels and r²SCAN's", "program": "The DFT code and BoltzTraP2 26.3.1", "known_error": "In our only tests with gaps over 1 eV in r²SCAN, on three oxides and TiCoSb, whose gaps reach 2.2 eV, it fell short of all 14 measured coefficients, typically by a third. Our checks add no k-points between the lines that a note describes, so a value can occasionally be off by several times what they show, above all where many bands cross near an edge, as in a supercell."}, "notes": ["Each mass is that of one parabolic band with as many electrons and the same conductivity or Seebeck coefficient.", "The values without an axis are for grains of all orientations side by side.", "While one sign of carrier conducts, the coefficient depends on how the relaxation time changes with energy, and not on its length. The second set of values has scattering in proportion to the density of states, which in doped crystals missed measurements by more, nearly always falling short, and sometimes had the wrong sign.", "Doping only moves the Fermi level in the static crystal's bands, which is crude at 10²¹ per cm³. Phonon drag and polarons are left out, and whether the crystal can be so doped or so heated isn't calculated.", "The remaining notes are on the crystal's structure and ground state.", "r²SCAN puts Cu's and Ag's filled d levels too high, so such a compound's gap is typically 0.6 to 1.1 eV too narrow, and can close."], "values": {"net_doping_per_cm3": [1e+18, 1e+19, 1e+20, 1e+21], "seebeck_coefficient_microvolt_per_K": {"300 K": [-421, -229, -80, -48], "600 K": [-522, -326, -155, -85], "900 K": [-604, -407, -227, -116]}, "seebeck_coefficient_with_scattering_by_density_of_states_microvolt_per_K": {"300 K": [-371, -182, -43, 44], "600 K": [-457, -262, -86, 40], "900 K": [-515, -318, -131, 11]}, "seebeck_coefficient_by_axis_microvolt_per_K": {"a": {"300 K": [-418, -226, -75, -45], "600 K": [-514, -318, -145, -79], "900 K": [-592, -395, -215, -110]}, "c": {"300 K": [-426, -234, -87, -51], "600 K": [-533, -337, -167, -91], "900 K": [-617, -421, -240, -121]}}, "conductivity_over_relaxation_time_1e18_per_ohm_m_s": {"300 K": [0.047, 0.47, 4.2, 23], "600 K": [0.042, 0.42, 3.8, 21], "900 K": [0.034, 0.33, 3.1, 19]}, "conductivity_over_relaxation_time_by_axis_1e18_per_ohm_m_s": {"a": {"300 K": [0.042, 0.41, 3.5, 17], "600 K": [0.036, 0.35, 3.1, 15], "900 K": [0.027, 0.27, 2.4, 14]}, "c": {"300 K": [0.058, 0.58, 5.6, 37], "600 K": [0.055, 0.54, 5.2, 34], "900 K": [0.047, 0.46, 4.4, 30]}}, "fermi_level_above_the_conduction_band_bottom_eV": {"300 K": [-0.06, 0.01, 0.12, 0.36], "600 K": [-0.18, -0.06, 0.1, 0.33], "900 K": [-0.34, -0.16, 0.04, 0.29]}, "conductivity_mass_in_electron_masses": {"300 K": [0.59, 0.6, 0.67, 1.2], "600 K": [0.67, 0.68, 0.75, 1.3], "900 K": [0.84, 0.84, 0.92, 1.5]}, "seebeck_mass_in_electron_masses": {"300 K": [0.57, 0.57, 0.6, 1.6], "600 K": [0.62, 0.63, 0.69, 1.5], "900 K": [0.78, 0.79, 0.87, 1.4]}, "highest_power_factor_over_relaxation_time_1e10_W_per_m_K2_s": {"300 K": 5.5, "600 K": 16, "900 K": 26}, "doping_at_that_power_factor_per_cm3": {"300 K": 1e+21, "600 K": 1e+21, "900 K": 1e+21}, "seebeck_coefficient_at_that_power_factor_microvolt_per_K": {"300 K": -48, "600 K": -85, "900 K": -116}, "with_a_coefficient_of_at_least_100_microvolt_per_K": {"highest_power_factor_over_relaxation_time_1e10_W_per_m_K2_s": {"300 K": 3.0, "600 K": 12}, "doping_at_that_power_factor_per_cm3": {"300 K": 4e+19, "600 K": 4e+20}, "seebeck_coefficient_at_that_power_factor_microvolt_per_K": {"300 K": -132, "600 K": -100}}, "gap_of_these_bands_eV": 3.1}, "structure": {"cell": {"a": 4.519, "c": 8.097}, "sites": [["Na", "1a", 0, 0, 0], ["Na", "4i", 0, 0.5, 0.2397], ["Cu", "1b", 0, 0, 0.5], ["O", "2g", 0, 0, 0.2797], ["S", "1c", 0.5, 0.5, 0]], "relaxed_in": "r²SCAN", "starting_structure": "a measured one from the Crystallography Open Database"}, "ground_state": {"method": "r²SCAN", "program": "dft", "energy_above_hull_meV_per_atom": 0, "magnetic_order": "none"}, "notes_on_the_results": {"notes": ["The bands are r²SCAN's, corrected by a fit to HSE06's own levels at 63 k-points. Near the edges the fit misses a point that is left out of it by about 14 meV, on average.", "The bands have a gap of 3.10 eV.", "Within 0.3 eV of their bottom, the conduction bands have minima at Γ (one valley).", "The sums count the calculated bands' states within 1.2 eV of the band edges, with BoltzTraP2's limit on the Fermi function's argument (fd._FD_XMAX) set to 60. For the second set, our script finds the mean squared velocity at each energy in bins of 0.005 meV, on up to eight randomly shifted k-meshes.", "BoltzTraP2 interpolated the bands from 269 k-points that symmetry leaves distinct, and misses further points near the edges by about 1 meV. The crystal's lattice planes lie up to 8.1 Å apart, so each k-point near a band edge was put on a line of 12 across the zone, at right angles to those planes. As a check, the sums were repeated with lines of half as many, and with a Fourier series that is smoother from one line to the next, each time with other random shifts. That changes the given tables of Seebeck coefficients and conductivities by 5% or less, with a coefficient's size taken as at least 86 μV/K and at most 500.", "The highest power factor is sought among the dopings of 10¹⁷ to 10²¹ per cm³ that give the coefficient the carriers' own sign, and leave the Fermi level within 0.5 eV of the gap. At 300, 600 and 900 K it is still rising at one of those limits. At 300 and 600 K its coefficient is under 100 μV/K in size, so the carriers' own conduction of heat would leave a poor thermoelectric."]}, "run_times": {"this_property": ["r²SCAN+SOC single point with band energies, 4 runs (9 atoms, 75 k-points): from 5 s (bands at 32 k-points) to 9 s (bands at 60 k-points) on 16 vCPUs (AMD EPYC), summing to 28 s.", "r²SCAN+SOC single point with band energies (9 atoms, 75 k-points, bands at 10 k-points): 17 s on 4 vCPUs (Intel Xeon).", "Gaussian-process model of a hybrid's correction to the bands, 4 runs: 1 to 2 s each on 4 vCPUs (Intel Xeon), summing to 5 s.", "HSE06+SOC single point with band energies, 3 runs (9 atoms, 32 k-points, light settings): from 47 s (bands at 16 k-points) to 60 s (bands at 21 k-points) on 16 vCPUs (AMD EPYC), summing to 2.6 min.", "r²SCAN+SOC single point with band energies, 2 runs (9 atoms, 75 k-points, bands at 90 k-points): 18 to 19 s each on 16 vCPUs (Intel Xeon).", "BoltzTraP2, band interpolation and Boltzmann transport, 3 runs (9 atoms, 10 bands): from 20 s to 36 s (both of those: 269 irreducible k-points) on 4 vCPUs (AMD EPYC), summing to 89 s.", "BoltzTraP2, band interpolation and search for valleys (9 atoms, 10 bands, 95 irreducible k-points): 4 s on 4 vCPUs (AMD EPYC).", "Together these used 67 vCPU-minutes."]}}